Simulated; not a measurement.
{"subject": "A step of wet etching: the Si–H bond of Si(SiH₃)F₂–H, attacked in water by water, helped by NH₃, with 3 further water molecules", "context": "The cluster is a free molecule that stands for one site of silicon, with no lattice to hold it. The etchant is met in ammonia and the SC-1 clean. Clusters and etchants are crossed systematically, so this needn't be a workable etch, and one step's rate isn't a film's etch rate.", "cluster_smiles": "F[Si:1](F)([SiH3])[H:2]", "etchant_smiles": "[OH2:3].N", "numbered_atoms": "1 is the centre, 2 leaves it, and 3 or an atom like it attacks. Protons on N, O, S and halogens are free to move, so the names are of the starting forms.", "total_charge": 0, "method": {"search": "A learned potential (OrbMol-v2), with a correction for the solvent that we fitted to DFT, searched at random for the complexes, intermediates and saddles, with protons passing directly or by way of the other molecules. It kept only paths on which the named etchant breaks the named bond, though a water may bind the centre too, and which leave the cluster's other bonds whole. So an attack by another of the molecules, on another bond or on a capping group may be faster. Most of that search ran on a quicker network that we taught to copy the potential, which then refined the lowest. All structures are closed shells, so no path by way of radicals, or of the solid's own electrons and holes, was searched.", "structures_and_vibrations": "B3LYP-D4 in PySCF, in a C-PCM continuum of water with SMD's radii (but at least 2 Å for metals), then converged the lowest candidates, followed each saddle downhill to both its ends by relaxations in short steps, and gave the vibrations, by differences of its forces. Its basis is def2-SVP on H to F, and def2-TZVP on heavier atoms without the main groups' f functions, with diffuse functions on N, chalcogens and halogens. Every structure, vibration and energy here is from DFT or beyond. ", "energies": "Final energies are single points by PySCF, in the def2-TZVPD basis with density fitting, in SMD's continuum of water at 25 °C, with SMD18's radii for Br and I and at least 2 Å for each metal. Elements past Kr have def2's scalar-relativistic core potentials, and there is no other relativity, no spin–orbit coupling and no counterpoise correction. The second continuum is C-PCM, with 1.2 times the van der Waals radii (1.32 Å for H, and at least 2.4 Å for metals) and no surface tensions. The values in a vacuum are on the same structures. There most ions with two or more negative charges don't bind their last electrons, which only the basis holds in. CCSD(T) is a composite estimate of its basis limit in a vacuum, with ωB97M-V's solvation energy added: Hartree–Fock in quadruple zeta, MP2's correlation extrapolated from triple and quadruple zeta (both by PySCF), and Psi4's DLPNO-CCSD(T) less its local MP2 in triple zeta, with its normal cut-offs, but for a tight one on pairs and looser ones on triples. The bases are jun-cc-pV(n+d)Z for H, B to F and Al to Cl, cc-pwCVnZ for the d block, and aug-cc-pwCVnZ less its highest diffuse shell for the heavier p block, with core potentials from Cu on. The d block's outer cores and the heavier p block's d shells are correlated, and other cores are frozen. On 14 small reactions of ours, the local approximation was 0.014 eV (0.6% of their mean size) from canonical CCSD(T) on average, and at most 0.04 eV (3%), and bound every complex a little too weakly.", "charges_and_bond_orders": "Charges, Wiberg's bond orders (both in intrinsic atomic orbitals) and frontier levels are ωB97M-V's in SMD. Atoms are numbered by their lines in that point's own structure, and angles are in degrees.", "free_energies": "A free energy adds to each method's energy the zero-point and thermal terms of a rigid rotor and harmonic oscillator, with Grimme's free-rotor entropy for soft modes, at 1 mol/L. Each state is the lowest arrangement that was found for it, with no symmetry number or entropy of conformers, so values are for one bond. Changes of conformer and of hydrogen bonds, the moves of protons away from an intermediate's centre or within the reactants' and products' complexes, and a metal's uptake of water are all taken to be fast.", "barriers_and_rates": "The barrier is the largest rise in free energy along the path, from the separate reactants, their complex, or any intermediate that is reached before that rise's top. B3LYP-D4, with estimated thermal terms, judges which minima off the path are so reached. But where such a minimum seemed deep enough to raise the barrier, and its way in lay within about 30 kJ/mol of that top, ωB97M-V at 25 °C settles it for all methods. Every method's barrier is along the path that is lowest by ωB97M-V, which needn't be its own lowest. Rates are Eyring's, with no tunnelling or recrossing. The continuum is that of pure water at 25 °C at every temperature, which is a rough stand-in for a hot or concentrated bath, and its own entropy is counted in the energy. Bringing molecules together costs a gas's entropy here, so a barrier from the separate reactants probably grows too fast with temperature, by roughly 15 kJ/mol in 100 K, and these rates give no reliable activation energy."}, "known_errors": "These calculations missed their check against measurements, in every method. On 31 measured rates of molecules in water, ωB97M-V's barriers are 13 kJ/mol (17%) off on average, which is over a hundredfold in rate. It orders 49 of 53 clearly different pairs of molecules' rates rightly, but its differences are about as far off as the measured ones are large. Against 19 etch rates of Si, Ge and their compounds, each taken as one site's barrier, it's 27 kJ/mol (30%) off, and orders only 16 of 21 clear pairs rightly, so it doesn't predict selectivities. Its 22 activation energies are 30 kJ/mol (51%) too low on average. No molecule tested an oxidation, fluoride's attack on Si, or any bond of Si or Ge but Si–O, and nothing tested HfO₂, ZrO₂, a low-k film or any III–V compound but AlN. For Si–Si and Si–H bonds, ωB97M-V's barriers are 4 kJ/mol (5%) off on average against five etch rates of silicon, in baths with no oxidant. Water's own path also runs in such a bath, so a barrier above water's doesn't mean that this etchant slows the step. In our own tests, three new searches in place of the one, with an earlier and less thorough way of following them up, moved 102 barriers by 4 kJ/mol (6%) on average, 13 of them by over 10, and by at most 26. Converging and vibrating the structures again in a triple-zeta basis on every atom moved 21 smaller cases' barriers by 1.2 kJ/mol (1.4%) on average, and by at most 4. The forces leave out the grid's response. Adding it, on a finer grid, moved 34 structures' free energies by 0.3 kJ/mol on average (0.4% of a typical barrier), and by at most 3.", "separate_reactants": {"about": "The zero of every level is the cluster alone at 1 mol/L, and the etchant together with its waters at 1 mol/L, each in the continuum.", "cluster": {"centre": "Si2", "centre's_charge": 1.35, "centre's_neighbours": [{"atoms": "Si2–H5", "group": "H, which leaves", "length_ang": 1.476, "bond_order": 0.89, "charge": -0.18}, {"atoms": "Si2–F1", "group": "F", "length_ang": 1.621, "bond_order": 0.63, "charge": -0.59, "hydrogen_bonds_accepted": 0, "angle_from_the_leaving_atom": 107}, {"atoms": "Si2–F3", "group": "F", "length_ang": 1.621, "bond_order": 0.63, "charge": -0.59, "hydrogen_bonds_accepted": 0, "angle_from_the_leaving_atom": 107}, {"atoms": "Si2–Si4", "group": "SiH₃", "length_ang": 2.346, "bond_order": 0.95, "charge": 0.35, "angle_from_the_leaving_atom": 119}], "highest_filled_eV": -10.514, "lowest_empty_eV": 1.002}, "etchant_with_its_waters": {"molecules": "NH₃ + 4 H₂O", "highest_filled_eV": -10.638, "imaginary_modes_counted_as_real_per_cm": ["34i"]}}, "mechanism": "associative: the centre takes a new group, and the bond breaks afterwards", "lowest_path_found": [{"point": "the reactants' complex", "molecules": "Si₂H₄F₂ + NH₃ + 4 H₂O", "free_energy_at_25_C_kJ_per_mol": {"ωB97M-V": 23.9, "PBE0-D3(BJ)": 25.9, "r²SCAN-D4": 23.2, "LC-ωPBE-D3(BJ)": 25.6, "CCSD(T)": 29.6, "ωB97M-V in C-PCM": 27.6}, "energy_without_thermal_terms_by_ωB97M-V_kJ_per_mol": -31.6, "centre": "Si2", "centre's_charge": 1.32, "centre's_neighbours": [{"atoms": "Si2–H5", "group": "H, which leaves", "length_ang": 1.472, "bond_order": 0.89, "charge": -0.18}, {"atoms": "Si2–F1", "group": "F", "length_ang": 1.641, "bond_order": 0.59, "charge": -0.6, "hydrogen_bonds_accepted": 0, "angle_from_the_leaving_atom": 103}, {"atoms": "Si2–F3", "group": "F", "length_ang": 1.624, "bond_order": 0.62, "charge": -0.59, "hydrogen_bonds_accepted": 0, "angle_from_the_leaving_atom": 110}, {"atoms": "Si2–Si4", "group": "SiH₃", "length_ang": 2.342, "bond_order": 0.95, "charge": 0.35, "angle_from_the_leaving_atom": 121}]}, {"point": "saddle 1", "what": "Between the two ends of its descents, Si2–O9 forms, H15 moves from O6 to N7 and H22 moves from O9 to O6.", "unstable_mode_per_cm": "595i", "that_mode_mostly_changes": ["O6–H22", "O9–H22"], "free_energy_at_25_C_kJ_per_mol": {"ωB97M-V": 26.6, "PBE0-D3(BJ)": 20.7, "r²SCAN-D4": 15.0, "LC-ωPBE-D3(BJ)": 21.8, "CCSD(T)": 39.3, "ωB97M-V in C-PCM": 29.8}, "energy_without_thermal_terms_by_ωB97M-V_kJ_per_mol": -26.3, "centre": "Si2", "centre's_charge": 1.31, "centre's_neighbours": [{"atoms": "Si2–H5", "group": "H, which leaves", "length_ang": 1.477, "bond_order": 0.86, "charge": -0.21}, {"atoms": "Si2–F1", "group": "F", "length_ang": 1.651, "bond_order": 0.58, "charge": -0.61, "hydrogen_bonds_accepted": 0, "angle_from_the_leaving_atom": 116}, {"atoms": "Si2–F3", "group": "F", "length_ang": 1.71, "bond_order": 0.49, "charge": -0.65, "hydrogen_bonds_accepted": 0, "angle_from_the_leaving_atom": 93}, {"atoms": "Si2–Si4", "group": "SiH₃", "length_ang": 2.35, "bond_order": 0.93, "charge": 0.31, "angle_from_the_leaving_atom": 125}, {"atoms": "Si2–O9", "group": "OH₂", "length_ang": 1.942, "bond_order": 0.4, "charge": -0.76, "hydrogen_bonds_accepted": 1, "angle_from_the_leaving_atom": 84}], "other_changing_bonds": [{"atoms": "O6–H15", "length_ang": 1.037, "bond_order": 0.64}, {"atoms": "O6–H22", "length_ang": 1.24, "bond_order": 0.4}, {"atoms": "N7–H15", "length_ang": 1.615, "bond_order": 0.21}, {"atoms": "O9–H22", "length_ang": 1.183, "bond_order": 0.45}]}, {"point": "intermediate 1", "what": "an adduct", "molecules": "Si₂H₅OF₂⁻ + NH₄⁺ + 3 H₂O", "free_energy_at_25_C_kJ_per_mol": {"ωB97M-V": -21.9, "PBE0-D3(BJ)": -20.6, "r²SCAN-D4": -25.5, "LC-ωPBE-D3(BJ)": -24.5, "CCSD(T)": -9.1, "ωB97M-V in C-PCM": -14.8}, "energy_without_thermal_terms_by_ωB97M-V_kJ_per_mol": -94.3, "centre": "Si2", "centre's_charge": 1.31, "centre's_neighbours": [{"atoms": "Si2–H5", "group": "H, which leaves", "length_ang": 1.483, "bond_order": 0.86, "charge": -0.22}, {"atoms": "Si2–F1", "group": "F", "length_ang": 1.768, "bond_order": 0.43, "charge": -0.64, "hydrogen_bonds_accepted": 1, "angle_from_the_leaving_atom": 91}, {"atoms": "Si2–F3", "group": "F", "length_ang": 1.788, "bond_order": 0.42, "charge": -0.64, "hydrogen_bonds_accepted": 1, "angle_from_the_leaving_atom": 90}, {"atoms": "Si2–Si4", "group": "SiH₃", "length_ang": 2.36, "bond_order": 0.91, "charge": 0.27, "angle_from_the_leaving_atom": 122}, {"atoms": "Si2–O10", "group": "OH", "length_ang": 1.697, "bond_order": 0.68, "charge": -0.88, "hydrogen_bonds_accepted": 1, "angle_from_the_leaving_atom": 117}]}, {"point": "saddle 2", "what": "Between the two ends of its descents, Si2–H5 breaks and H16 moves from N7 to H5.", "unstable_mode_per_cm": "874i", "that_mode_mostly_changes": ["N7–H16", "H5–H16"], "free_energy_at_25_C_kJ_per_mol": {"ωB97M-V": 40.5, "PBE0-D3(BJ)": 29.6, "r²SCAN-D4": 14.4, "LC-ωPBE-D3(BJ)": 40.7, "CCSD(T)": 52.3, "ωB97M-V in C-PCM": 42.4}, "energy_without_thermal_terms_by_ωB97M-V_kJ_per_mol": -12.7, "centre": "Si2", "centre's_charge": 1.52, "centre's_neighbours": [{"atoms": "Si2–H5", "group": "H₂, which leaves", "length_ang": 1.949, "bond_order": 0.25, "charge": -0.29}, {"atoms": "Si2–F1", "group": "F", "length_ang": 1.635, "bond_order": 0.59, "charge": -0.6, "hydrogen_bonds_accepted": 0, "angle_from_the_leaving_atom": 84}, {"atoms": "Si2–F3", "group": "F", "length_ang": 1.663, "bond_order": 0.55, "charge": -0.62, "hydrogen_bonds_accepted": 0, "angle_from_the_leaving_atom": 177}, {"atoms": "Si2–Si4", "group": "SiH₃", "length_ang": 2.329, "bond_order": 0.91, "charge": 0.33, "angle_from_the_leaving_atom": 75}, {"atoms": "Si2–O6", "group": "OH", "length_ang": 1.644, "bond_order": 0.76, "charge": -0.9, "hydrogen_bonds_accepted": 1, "angle_from_the_leaving_atom": 87}], "other_changing_bonds": [{"atoms": "H5–H16", "length_ang": 0.985, "bond_order": 0.47}, {"atoms": "N7–H16", "length_ang": 1.369, "bond_order": 0.39}]}, {"point": "the products' complex", "molecules": "Si₂H₃OF₂⁻ + NH₄⁺ + H₂ + 3 H₂O", "free_energy_at_25_C_kJ_per_mol": {"ωB97M-V": -95.7, "PBE0-D3(BJ)": -93.3, "r²SCAN-D4": -107.6, "LC-ωPBE-D3(BJ)": -96.9, "CCSD(T)": -93.2, "ωB97M-V in C-PCM": -94.7}, "energy_without_thermal_terms_by_ωB97M-V_kJ_per_mol": -128.5, "centre": "Si2", "centre's_charge": 1.6, "centre's_neighbours": [{"atoms": "Si2–H5", "group": "H₂, which leaves", "length_ang": 3.427, "bond_order": 0, "charge": -0.01}, {"atoms": "Si2–F1", "group": "F", "length_ang": 1.634, "bond_order": 0.59, "charge": -0.6, "hydrogen_bonds_accepted": 0}, {"atoms": "Si2–F3", "group": "F", "length_ang": 1.634, "bond_order": 0.59, "charge": -0.6, "hydrogen_bonds_accepted": 0}, {"atoms": "Si2–Si4", "group": "SiH₃", "length_ang": 2.338, "bond_order": 0.9, "charge": 0.28}, {"atoms": "Si2–O10", "group": "O", "length_ang": 1.575, "bond_order": 0.99, "charge": -1.04, "hydrogen_bonds_accepted": 3}], "imaginary_modes_counted_as_real_per_cm": ["9i"]}], "barrier": {"at_25_C_kJ_per_mol": {"ωB97M-V": 62.4, "PBE0-D3(BJ)": 50.3, "r²SCAN-D4": 39.8, "LC-ωPBE-D3(BJ)": 65.2, "CCSD(T)": 61.3, "ωB97M-V in C-PCM": 57.2}, "range_over_the_methods_kJ_per_mol": 25.4, "that_range_as_percent_of_ωB97M-V's_barrier": 41, "by_ωB97M-V_it_runs": "from intermediate 1 to saddle 2", "its_parts_by_ωB97M-V_kJ_per_mol": {"energy_in_a_vacuum": 41.9, "the_continuum": 39.7, "zero_point_energy": -18.6, "thermal_enthalpy": -0.6, "minus_T_times_entropy": 0.0}, "the_same_rise_by_the_structures'_B3LYP-D4_kJ_per_mol": 60.0}, "rates": [{"celsius": 25, "barrier_by_ωB97M-V_kJ_per_mol": 62.4, "log10_of_the_rate_per_second_with_1_mol_per_L_of_etchant": {"ωB97M-V": 1.9, "PBE0-D3(BJ)": 4.0, "r²SCAN-D4": 5.8, "LC-ωPBE-D3(BJ)": 1.4, "CCSD(T)": 2.1, "ωB97M-V in C-PCM": 2.8}, "log10_of_the_dilute_rate_constant_from_the_separate_reactants_by_ωB97M-V_L_per_mol_s": 5.7}, {"celsius": 80, "barrier_by_ωB97M-V_kJ_per_mol": 62.3, "log10_of_the_rate_per_second_with_1_mol_per_L_of_etchant": {"ωB97M-V": 3.6, "PBE0-D3(BJ)": 5.4, "r²SCAN-D4": 7.0, "LC-ωPBE-D3(BJ)": 3.2, "CCSD(T)": 3.6, "ωB97M-V in C-PCM": 4.4}}], "net_reaction": {"about": "That bond's reaction with the neutral reagent, between separate molecules in the continuum with no explicit water, each at 1 mol/L but for water, which is pure. Against eight measured equilibria, ωB97M-V's net reactions are 28 kJ/mol (109%) too favourable for the four in which HF replaces a borate's OH, and 6 (47%) off on average for the rest.", "smiles": "F[SiH](F)[SiH3] + O >> O[Si](F)(F)[SiH3] + [H][H]", "free_energy_at_25_C_kJ_per_mol": {"ωB97M-V": -97.5, "PBE0-D3(BJ)": -89.7, "r²SCAN-D4": -102.9, "LC-ωPBE-D3(BJ)": -93.2, "CCSD(T)": -96.3, "ωB97M-V in C-PCM": -105.3}, "energy_without_thermal_terms_by_ωB97M-V_kJ_per_mol": -83.4}, "other_saddles_or_held_points": {"about": "These are the structures' own B3LYP-D4 energies, with no thermal terms, above the reactants' complex. None is on the paths above.", "list": [{"between": ["intermediate 1", "an intermediate with the bond broken and a new group on the centre"], "is_a_saddle": false, "energy_kJ_per_mol": 33.5, "changing_bonds_ang": ["Si–H 3.02"]}, {"between": ["the products' complex", "an intermediate with the bond broken and a new group on the centre"], "is_a_saddle": true, "energy_kJ_per_mol": 39.1, "changing_bonds_ang": ["H–H 1.13", "O–H 1.08", "O–H 1.39", "O–H 1.14"]}]}, "starts_in_the_search": 9339, "series": ["Si–H, with F or SiH₃ on the centre, in which what changes is the number of SiH₃ groups on the centre", "Si(SiH₃)–H, with H or F on the centre, in which what changes is the number of F groups on the centre", "Si(SiH₃)F₂–H with each etchant"], "structures_ang": {"the separate cluster": ["F 0.744 1.172 1.769", "Si -0.167 1.025 0.436", "F 0.447 2.118 -0.592", "Si 0.087 -1.126 -0.465", "H -1.520 1.492 0.795", "H -0.664 -1.192 -1.743", "H 1.530 -1.375 -0.700", "H -0.457 -2.113 0.500"], "the reactants' complex": ["F 0.927 -1.463 -3.245", "Si 0.369 -0.353 -2.172", "F -0.185 -1.331 -0.999", "Si 2.228 0.917 -1.529", "H -0.766 0.255 -2.884", "O -0.648 1.332 -0.456", "N 1.606 -1.605 1.667", "O -0.142 0.416 2.017", "O -3.275 0.487 -0.608", "O -2.735 -0.661 1.936", "H 2.437 0.815 -0.066", "H 3.447 0.435 -2.231", "H 1.987 2.333 -1.904", "H -0.422 1.096 0.485", "H 1.659 -2.301 2.414", "H -3.013 -0.327 1.057", "H 2.563 -1.299 1.478", "H 1.279 -2.090 0.828", "H 0.552 -0.327 1.941", "H 0.157 1.000 2.730", "H -0.524 2.289 -0.536", "H -3.321 -0.157 -1.331", "H -1.830 -0.296 2.046", "H -2.352 0.833 -0.637"], "saddle 1": ["F -1.307 -2.206 -0.566", "Si -1.686 -0.650 -0.162", "F -3.049 -1.155 0.740", "Si -2.940 0.608 -1.701", "H -1.005 -0.106 1.030", "O 1.983 -0.654 0.059", "N 1.266 -2.391 1.929", "O 0.521 2.641 -0.669", "O -0.074 -0.089 -1.087", "O 2.473 1.809 1.085", "H -2.368 0.527 -3.074", "H -2.910 2.042 -1.295", "H -4.366 0.188 -1.766", "H 2.258 0.196 0.495", "H 1.737 -1.324 0.812", "H 0.821 -3.206 1.497", "H 2.026 -2.745 2.514", "H 0.573 -1.980 2.560", "H -0.257 3.054 -0.265", "H 0.236 1.727 -0.888", "H 0.003 -0.338 -2.023", "H 0.938 -0.385 -0.552", "H 1.805 2.236 0.493", "H 3.323 2.202 0.836"], "intermediate 1": ["F -1.615 -0.936 1.910", "Si 0.072 -0.414 2.008", "F 1.787 0.088 2.078", "Si -0.582 1.687 1.155", "H 0.097 -0.699 3.464", "O -0.727 -1.642 -1.510", "N 0.889 0.467 -2.339", "O 2.850 0.793 -0.327", "O -3.166 -0.901 -0.335", "O 0.484 -1.684 0.962", "H 0.494 2.717 1.147", "H -1.067 1.558 -0.249", "H -1.719 2.249 1.940", "H 0.232 -0.313 -2.068", "H -1.645 -1.383 -1.267", "H 1.437 -1.749 0.796", "H 1.352 0.239 -3.224", "H 1.610 0.602 -1.590", "H 2.521 0.573 0.572", "H 3.152 1.712 -0.266", "H -2.698 -0.937 0.527", "H -3.824 -1.610 -0.295", "H -0.290 -1.751 -0.632", "H 0.356 1.335 -2.457"], "saddle 2": ["F 1.083 0.658 -1.817", "Si 0.854 -0.905 -1.394", "F 0.456 -1.416 -2.926", "Si 2.739 -2.189 -0.923", "H 1.434 -0.297 0.365", "O -0.619 -1.186 -0.722", "N 0.852 1.863 1.095", "O -2.182 1.706 1.016", "O -1.248 -0.741 1.838", "O -2.615 0.616 -1.464", "H 2.480 -2.917 0.347", "H 3.887 -1.268 -0.714", "H 3.115 -3.183 -1.968", "H -0.753 -1.048 0.257", "H -0.170 1.972 1.063", "H 1.193 0.608 0.667", "H 1.283 2.572 0.497", "H 1.169 2.012 2.056", "H -2.962 2.132 1.401", "H -2.455 1.398 0.116", "H -0.479 -0.615 2.413", "H -1.616 0.166 1.697", "H -3.470 0.180 -1.598", "H -1.976 -0.115 -1.305"], "the products' complex": ["F -1.895 0.079 -2.870", "Si -0.536 0.235 -1.977", "F 0.437 -0.857 -2.705", "Si 0.339 2.364 -2.389", "H 2.283 -0.155 -0.067", "O 1.240 -0.612 3.006", "N 0.252 -2.233 0.889", "O -3.152 -0.589 0.751", "O 0.160 1.406 1.511", "O -0.787 -0.135 -0.467", "H -0.567 3.392 -1.814", "H 1.673 2.491 -1.748", "H 0.480 2.613 -3.848", "H 0.890 0.188 2.535", "H 2.202 -0.497 3.018", "H -0.478 -2.884 1.192", "H 0.962 -2.748 0.360", "H 0.691 -1.780 1.722", "H -3.822 -0.728 0.066", "H -2.312 -0.416 0.252", "H 2.928 -0.396 -0.390", "H -0.594 1.855 1.920", "H -0.226 0.870 0.765", "H -0.168 -1.465 0.287"]}, "run_times": ["search by a learned potential (OrbMol-v2) plus a model of solvation (24 atoms): 590 s on 32 vCPUs (AMD EPYC).", "convergence of saddles, with the descents to their ends, by B3LYP-D4 in C-PCM water, in PySCF, 4 runs (24 atoms): 292 to 726 s each on 8 vCPUs (AMD EPYC, Intel Xeon).", "relaxation of the lowest candidates by B3LYP-D4 in C-PCM water, in PySCF, 3 runs (24 atoms): 314 to 371 s each on 8 vCPUs (AMD EPYC, Intel Xeon).", "vibrations by B3LYP-D4 in C-PCM water, in PySCF, 5 runs (24 atoms): 387 to 950 s each on 16 vCPUs (AMD EPYC, Intel Xeon).", "def2-TZVPD single points in PySCF, in four functionals in SMD water, and in ωB97M-V also in C-PCM and a vacuum, 12 runs (2 to 24 atoms): 5 to 801 s each on 4 vCPUs (AMD EPYC, Intel Xeon).", "search by a learned potential (OrbMol-v2) plus a model of solvation, 4 runs (2 to 9 atoms): 10 to 184 s each on 4 vCPUs (AMD EPYC).", "relaxation of the lowest candidates by B3LYP-D4 in C-PCM water, in PySCF, 5 runs (2 to 16 atoms): 12 to 155 s each on 4 vCPUs (AMD EPYC).", "vibrations by B3LYP-D4 in C-PCM water, in PySCF, 5 runs (2 to 16 atoms): 4 to 267 s each on 4 vCPUs (AMD EPYC).", "search by a learned potential (OrbMol-v2) plus a model of solvation (16 atoms): 433 s on 16 vCPUs (AMD EPYC)."]}